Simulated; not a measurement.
{"material": "MoSi₂ on 3C-SiC(001)", "family": "contacts to silicon carbide", "design": {"semiconductor": "3C-SiC", "face": "(001)", "contact": "MoSi2"}, "name": "MoSi₂ on 3C-SiC(001)", "semiconductor": "3C-SiC", "semiconductor_face": "(001)", "contact": "MoSi2", "contact_structure": "MoSi₂ type", "contact_space_group": "I4/mmm", "spin": "none, so any magnetic order is left out", "terminating_element": null, "segregated_element": null, "method": "Periodic cells of alternating semiconductor and contact, each with two interfaces and its own orientation of the contact, which takes the strain. The learned potential PET-MAD chose each cell's endings and arrangement. Our DFT code then relaxed all but the semiconductor's middle in r²SCAN (PAW, 480 eV). A barrier joins r²SCAN's Fermi level to the bulk's HSE06 band edges through the electrostatic potential in that middle, with spin–orbit coupling in the valence edge. It and the interface energy are means of the cell's two interfaces. The interface energy is against the bulk semiconductor and the strained contact, whose strain energy is the learned potential's, at the chemical potentials given, which are in the middle of any range that is left free, and against the pure element for any added atoms. That with no reservoir has each cell at the potentials that favour it least, of those that the two crystals allow. A relaxation has settled once its forces are under 0.12 eV/Å and the next step promises under 0.03 eV, or once they are under 0.35 eV/Å and two steps have gained under 0.03 eV.", "check_against_measurements": {"summary": "This method failed its comparison with measurements on such contacts. Against 8 published barriers of cleanly laid or reacted contacts on bare 6H-SiC, it was 0.39 eV off (root mean square), and 0.18 eV too high on average. Seven more, on oxygen-covered 3C-SiC, were 0.71 eV too low. Over all 15, the difference between two contacts was 0.51 eV off, which is worse than the 0.41 eV of predicting none, and had the right sign in only 12 of 23 pairs that differ by 0.2 eV or more. Most compounds, and interface energies, are unchecked. The calculated gaps are 0.11 to 0.14 eV under the measured ones in Hara's thesis (Kyoto University). So these values are this method's, and aren't known to be a real contact's.", "properties": {}}, "notes": ["every interface is clean and at 0 K; the search lets the outer 3 to 4 Å of each crystal mix, which for a reactive metal can take up most or all of the contact, as that may be only 11 Å thick", "the search is short and can miss the lowest arrangement, and the barriers have no image lowering or band bending", "the k-mesh is shifted to leave out the zone's centre, so states at a band's very edge aren't sampled; a negative barrier means that the Fermi level lies in the band, and its size is rough", "VASP supplied the band edges' small steps from the k-mesh to the true extrema, and the spin–orbit shift"], "electron_barrier_eV": 0.48, "hole_barrier_eV": 1.74, "hse06_band_gap_eV": 2.22, "interface_energy_J_per_m2": 2.32, "interface_energy_with_no_reservoir_J_per_m2": 2.62, "values_are": "means over the cells", "cells_without_a_result": 0, "barrier_standard_error_eV": 0.25, "barrier_standard_error_is": "from these cells' scatter", "chemical_potentials_against_the_elements_eV": {"Si": -0.35, "C": -0.36, "Mo": -0.71}, "cells": [{"contact_face": "(001)", "contact_strains_percent": [-3.9, -3.9], "area_angstrom2": 37.9, "formula": "C36Mo16Si72", "electron_barrier_eV": 0.72, "hole_barrier_eV": 1.5, "interface_energy_J_per_m2": 2.25, "k_mesh": [4, 4, 1], "largest_force_eV_per_angstrom": 0.088, "relaxation_settled": true, "thickest_mixed_layer_angstrom": 0.0, "contact_atoms": 48, "contact_atoms_over_3.6_angstrom_from_the_semiconductors": 40, "structure_from_the_learned_potential": {"lattice_angstrom": [[6.157, 0.0, 0.0], [0.0, 6.157, 0.0], [-3.072, -3.085, 38.7]], "species": ["Si", "Si", "Si", "Si", "Mo", "Mo", "Mo", "Mo", "Si", "Si", "Si", "Si", "Si", "Si", "Si", "Si", "C", "C", "C", "C", "Si", "Si", "Si", "Si", "C", "C", "C", "C", "Si", "Si", "Si", "Si", "C", "C", "C", "C", "Si", "Si", "Si", "Si", "C", "C", "C", "C", "Si", "Si", "Si", "Si", "C", "C", "C", "C", "Si", "Si", "Si", "Si", "C", "C", "C", "C", "Si", "Si", "Si", "Si", "C", "C", "C", "C", "Si", "Si", "Si", "Si", "C", "C", "C", "C", "Si", "Si", "Si", "Si", "C", "C", "C", "C", "Si", "Si", "Si", "Si", "Si", "Si", "Si", "Si", "Mo", "Mo", "Mo", "Mo", "Si", "Si", "Si", "Si", "Si", "Si", "Si", "Si", "Mo", "Mo", "Mo", "Mo", "Si", "Si", "Si", "Si", "Si", "Si", "Si", "Si", "Mo", "Mo", "Mo", "Mo", "Si", "Si", "Si", "Si"], "cartesian_positions_angstrom": [[1.539, 1.542, -15.264], [1.539, 4.621, -15.264], [4.615, 1.542, -15.264], [4.615, 4.621, -15.264], [-0.003, 0.004, -14.012], [-0.003, 3.082, -14.012], [3.076, 0.004, -13.997], [3.076, 3.082, -13.997], [1.501, 1.544, -12.587], [1.501, 4.623, -12.587], [4.654, 1.544, -12.586], [4.654, 4.623, -12.586], [1.887, 4.622, -10.292], [1.887, 1.544, -10.292], [4.267, 4.621, -10.29], [4.267, 1.542, -10.29], [1.545, 0.004, -9.265], [1.545, 3.083, -9.265], [4.609, 3.082, -9.265], [4.61, 6.161, -9.264], [6.156, 0.003, -8.208], [-0.001, 3.082, -8.209], [3.078, 3.082, -8.137], [3.078, 6.161, -8.137], [-0.0, 4.62, -7.105], [-0.0, 1.542, -7.106], [3.078, 1.543, -7.062], [3.078, 4.622, -7.064], [1.53, 4.62, -5.989], [4.628, 1.541, -5.989], [1.529, 1.541, -5.989], [4.627, 4.62, -5.99], [1.535, 0.001, -4.902], [1.535, 3.08, -4.902], [4.621, 0.001, -4.902], [4.622, 3.08, -4.902], [3.079, 3.079, -3.81], [3.079, 0.0, -3.81], [6.157, 3.079, -3.81], [6.157, 0.0, -3.81], [3.079, 4.618, -2.721], [3.079, 1.539, -2.721], [6.157, 4.618, -2.721], [6.157, 1.539, -2.721], [4.618, 1.539, -1.633], [4.618, 4.618, -1.633], [1.539, 1.539, -1.633], [1.539, 4.618, -1.633], [4.618, 3.079, -0.544], [4.618, 0.0, -0.544], [1.539, 3.079, -0.544], [1.539, 0.0, -0.544], [0.0, 0.0, 0.544], [0.0, 3.079, 0.544], [3.079, 0.0, 0.544], [3.079, 3.079, 0.544], [0.0, 1.539, 1.633], [0.0, 4.618, 1.633], [3.079, 1.539, 1.633], [3.079, 4.618, 1.633], [1.539, 4.618, 2.721], [1.539, 1.539, 2.721], [4.618, 4.618, 2.721], [4.618, 1.539, 2.721], [1.539, 0.0, 3.81], [1.539, 3.079, 3.81], [4.618, 0.0, 3.81], [4.618, 3.079, 3.81], [3.079, 3.068, 4.899], [3.079, 0.007, 4.899], [6.158, 3.068, 4.899], [6.157, 0.007, 4.899], [6.157, 4.616, 5.973], [3.079, 4.616, 5.974], [3.079, 1.537, 6.012], [6.158, 1.537, 6.012], [1.539, 4.615, 7.048], [4.618, 4.615, 7.048], [4.619, 1.536, 7.115], [1.54, 1.536, 7.115], [4.617, 3.081, 8.174], [1.539, 6.149, 8.174], [1.539, 3.081, 8.174], [4.618, 6.149, 8.174], [3.079, 5.802, 9.196], [6.158, 5.802, 9.196], [6.157, 3.425, 9.198], [3.078, 3.426, 9.198], [3.087, 0.034, 11.494], [0.008, 3.035, 11.496], [0.008, 0.034, 11.494], [3.087, 3.035, 11.496], [1.546, 4.615, 12.907], [4.624, 4.615, 12.907], [1.546, 1.537, 12.925], [4.624, 1.537, 12.925], [0.006, 6.152, 14.176], [3.085, 6.152, 14.176], [3.085, 3.077, 14.176], [0.006, 3.077, 14.176], [1.544, 4.615, 15.51], [1.544, 1.537, 15.516], [4.623, 4.615, 15.51], [4.623, 1.537, 15.516], [0.005, -0.004, 16.838], [0.005, 3.077, 16.838], [3.083, -0.004, 16.837], [3.083, 3.077, 16.837], [1.544, 4.615, 18.136], [1.544, 1.537, 18.135], [4.623, 4.615, 18.136], [4.622, 1.537, 18.135], [0.004, -0.002, 19.476], [0.004, 3.076, 19.476], [3.083, -0.002, 19.477], [3.083, 3.076, 19.477], [4.622, 1.537, 20.771], [4.622, 4.615, 20.771], [1.542, 1.537, 20.771], [1.542, 4.615, 20.771], [0.004, -0.003, 22.1], [0.004, 3.076, 22.1], [3.082, -0.003, 22.095], [3.082, 3.076, 22.095]]}, "structure_relaxed_in_r2scan": {"lattice_angstrom": [[6.157, 0.0, 0.0], [0.0, 6.157, 0.0], [-3.074, -3.085, 38.789]], "species": ["Si", "Si", "Si", "Si", "Mo", "Mo", "Mo", "Mo", "Si", "Si", "Si", "Si", "Si", "Si", "Si", "Si", "C", "C", "C", "C", "Si", "Si", "Si", "Si", "C", "C", "C", "C", "Si", "Si", "Si", "Si", "C", "C", "C", "C", "Si", "Si", "Si", "Si", "C", "C", "C", "C", "Si", "Si", "Si", "Si", "C", "C", "C", "C", "Si", "Si", "Si", "Si", "C", "C", "C", "C", "Si", "Si", "Si", "Si", "C", "C", "C", "C", "Si", "Si", "Si", "Si", "C", "C", "C", "C", "Si", "Si", "Si", "Si", "C", "C", "C", "C", "Si", "Si", "Si", "Si", "Si", "Si", "Si", "Si", "Mo", "Mo", "Mo", "Mo", "Si", "Si", "Si", "Si", "Si", "Si", "Si", "Si", "Mo", "Mo", "Mo", "Mo", "Si", "Si", "Si", "Si", "Si", "Si", "Si", "Si", "Mo", "Mo", "Mo", "Mo", "Si", "Si", "Si", "Si"], "cartesian_positions_angstrom": [[1.545, 1.542, -15.283], [1.545, 4.621, -15.283], [4.611, 1.542, -15.283], [4.611, 4.621, -15.283], [-0.001, 0.003, -14.034], [-0.001, 3.082, -14.034], [3.078, 0.003, -13.997], [3.078, 3.082, -13.997], [1.498, 1.542, -12.621], [1.498, 4.621, -12.621], [4.658, 1.542, -12.621], [4.658, 4.621, -12.621], [1.862, 4.619, -10.312], [1.862, 1.541, -10.312], [4.294, 4.62, -10.312], [4.294, 1.541, -10.312], [1.55, 0.001, -9.263], [1.55, 3.08, -9.263], [4.606, 3.08, -9.263], [4.606, 6.159, -9.263], [6.157, 0.001, -8.212], [-0.0, 3.079, -8.212], [3.078, 3.08, -8.138], [3.078, 6.158, -8.137], [-0.001, 4.619, -7.106], [-0.001, 1.54, -7.106], [3.078, 1.54, -7.059], [3.078, 4.619, -7.058], [1.528, 4.618, -5.992], [4.628, 1.54, -5.991], [1.528, 1.54, -5.992], [4.628, 4.619, -5.991], [1.534, 0.0, -4.9], [1.534, 3.079, -4.9], [4.623, 0.001, -4.9], [4.623, 3.079, -4.9], [3.079, 3.079, -3.81], [3.079, 0.0, -3.81], [6.157, 3.079, -3.81], [6.157, 0.0, -3.81], [3.079, 4.618, -2.721], [3.079, 1.539, -2.721], [6.157, 4.618, -2.721], [6.157, 1.539, -2.721], [4.618, 1.539, -1.633], [4.618, 4.618, -1.633], [1.539, 1.539, -1.633], [1.539, 4.618, -1.633], [4.618, 3.079, -0.544], [4.618, 0.0, -0.544], [1.539, 3.079, -0.544], [1.539, 0.0, -0.544], [0.0, 0.0, 0.544], [0.0, 3.079, 0.544], [3.079, 0.0, 0.544], [3.079, 3.079, 0.544], [0.0, 1.539, 1.633], [0.0, 4.618, 1.633], [3.079, 1.539, 1.633], [3.079, 4.618, 1.633], [1.539, 4.618, 2.721], [1.539, 1.539, 2.721], [4.618, 4.618, 2.721], [4.618, 1.539, 2.721], [1.539, 0.0, 3.81], [1.539, 3.079, 3.81], [4.618, 0.0, 3.81], [4.618, 3.079, 3.81], [3.079, 3.07, 4.899], [3.079, 0.009, 4.899], [6.157, 3.07, 4.899], [6.157, 0.009, 4.9], [6.158, 4.617, 5.966], [3.079, 4.617, 5.966], [3.079, 1.539, 6.01], [6.158, 1.539, 6.01], [1.54, 4.617, 7.042], [4.618, 4.617, 7.042], [4.618, 1.538, 7.116], [1.54, 1.538, 7.116], [4.618, 3.089, 8.165], [1.54, 6.145, 8.166], [1.54, 3.089, 8.165], [4.618, 6.145, 8.166], [3.079, 5.831, 9.212], [6.158, 5.831, 9.212], [6.158, 3.402, 9.212], [3.079, 3.402, 9.211], [3.082, 0.042, 11.515], [0.003, 3.032, 11.515], [0.003, 0.042, 11.515], [3.082, 3.032, 11.515], [1.543, 4.615, 12.886], [4.621, 4.615, 12.886], [1.543, 1.537, 12.927], [4.621, 1.537, 12.927], [0.004, 6.149, 14.171], [3.082, 6.149, 14.171], [3.082, 3.082, 14.171], [0.004, 3.082, 14.171], [1.543, 4.615, 15.514], [1.543, 1.537, 15.518], [4.621, 4.615, 15.514], [4.622, 1.537, 15.517], [0.004, -0.004, 16.84], [0.004, 3.077, 16.84], [3.082, -0.004, 16.841], [3.082, 3.077, 16.841], [1.543, 4.615, 18.149], [1.543, 1.537, 18.15], [4.622, 4.615, 18.149], [4.622, 1.537, 18.15], [0.004, -0.003, 19.52], [0.004, 3.076, 19.52], [3.082, -0.003, 19.519], [3.082, 3.076, 19.519], [4.623, 1.536, 20.831], [4.623, 4.615, 20.832], [1.542, 1.537, 20.831], [1.542, 4.615, 20.832], [0.004, -0.003, 22.158], [0.004, 3.076, 22.158], [3.082, -0.003, 22.155], [3.082, 3.076, 22.155]]}}, {"contact_face": "(112)", "contact_strains_percent": [-3.6, -3.9], "area_angstrom2": 37.9, "formula": "C40Mo12Si68", "electron_barrier_eV": 0.23, "hole_barrier_eV": 1.99, "interface_energy_J_per_m2": 2.39, "k_mesh": [4, 4, 1], "largest_force_eV_per_angstrom": 0.071, "relaxation_settled": true, "thickest_mixed_layer_angstrom": 0.0, "contact_atoms": 37, "contact_atoms_over_3.6_angstrom_from_the_semiconductors": 21, "structure_from_the_learned_potential": {"lattice_angstrom": [[6.157, 0.0, 0.0], [0.0, 6.157, 0.0], [1.395, -1.417, 35.975]], "species": ["Mo", "Mo", "Si", "Si", "Si", "Si", "Mo", "Mo", "Si", "Si", "Si", "Si", "Si", "Si", "C", "C", "C", "C", "Si", "Si", "Si", "Si", "C", "C", "C", "C", "Si", "Si", "Si", "Si", "C", "C", "C", "C", "Si", "Si", "Si", "Si", "C", "C", "C", "C", "Si", "Si", "Si", "Si", "C", "C", "C", "C", "Si", "Si", "Si", "Si", "C", "C", "C", "C", "Si", "Si", "Si", "Si", "C", "C", "C", "C", "Si", "Si", "Si", "Si", "C", "C", "C", "C", "Si", "Si", "Si", "Si", "C", "C", "C", "C", "Si", "Si", "Si", "Si", "C", "C", "C", "C", "Si", "Si", "Si", "Si", "Si", "Si", "Mo", "Mo", "Si", "Si", "Si", "Si", "Mo", "Mo", "Si", "Si", "Si", "Si", "Mo", "Mo", "Si", "Si", "Si", "Si", "Mo", "Mo", "Si", "Si", "Si", "Si"], "cartesian_positions_angstrom": [[4.998, 2.548, -16.656], [1.92, 5.626, -16.656], [5.779, 4.846, -15.922], [2.7, 1.768, -15.922], [0.364, 1.048, -15.352], [3.443, 4.127, -15.352], [4.257, 0.226, -14.705], [1.178, 3.305, -14.705], [4.833, 2.569, -14.117], [1.755, 5.648, -14.117], [6.009, 6.168, -12.622], [2.93, 3.089, -12.621], [3.302, 0.022, -12.433], [0.224, 3.1, -12.433], [3.086, 4.602, -11.455], [0.008, 1.523, -11.455], [6.139, 4.65, -11.442], [3.061, 1.572, -11.442], [1.542, 4.64, -10.356], [4.621, 1.562, -10.356], [4.618, 4.609, -10.344], [1.539, 1.532, -10.343], [4.611, 0.008, -9.276], [1.532, 3.087, -9.274], [4.622, 3.082, -9.256], [1.543, 6.16, -9.257], [3.075, 3.082, -8.17], [6.153, 0.003, -8.171], [3.082, 0.004, -8.166], [0.002, 3.083, -8.165], [3.078, 4.62, -7.083], [-0.0, 1.541, -7.083], [3.077, 1.543, -7.082], [-0.001, 4.623, -7.082], [4.617, 1.542, -5.989], [1.539, 4.62, -5.989], [4.617, 4.619, -5.989], [1.538, 1.541, -5.988], [1.539, 0.002, -4.902], [1.539, 3.08, -4.902], [4.617, 0.002, -4.902], [4.618, 3.08, -4.901], [3.079, 3.079, -3.81], [3.079, 0.0, -3.81], [6.157, 3.079, -3.81], [6.157, 0.0, -3.81], [3.079, 4.618, -2.721], [3.079, 1.539, -2.721], [6.157, 4.618, -2.721], [6.157, 1.539, -2.721], [4.618, 1.539, -1.633], [4.618, 4.618, -1.633], [1.539, 1.539, -1.633], [1.539, 4.618, -1.633], [4.618, 3.079, -0.544], [4.618, 0.0, -0.544], [1.539, 3.079, -0.544], [1.539, 0.0, -0.544], [0.0, 0.0, 0.544], [0.0, 3.079, 0.544], [3.079, 0.0, 0.544], [3.079, 3.079, 0.544], [0.0, 1.539, 1.633], [0.0, 4.618, 1.633], [3.079, 1.539, 1.633], [3.079, 4.618, 1.633], [1.539, 4.618, 2.721], [1.539, 1.539, 2.721], [4.618, 4.618, 2.721], [4.618, 1.539, 2.721], [1.539, 0.0, 3.81], [1.539, 3.079, 3.81], [4.618, 0.0, 3.81], [4.618, 3.079, 3.81], [3.08, 3.08, 4.894], [3.078, -0.005, 4.899], [6.157, 3.073, 4.899], [6.158, 0.001, 4.895], [6.155, 4.62, 5.984], [3.076, 1.541, 5.984], [0.002, 1.531, 6.002], [3.081, 4.609, 6.002], [1.526, 4.615, 7.071], [4.604, 1.536, 7.072], [1.555, 1.538, 7.084], [4.634, 4.618, 7.084], [1.566, 6.136, 8.169], [4.644, 3.058, 8.169], [1.515, 3.083, 8.182], [4.594, 0.004, 8.183], [0.016, 0.222, 9.16], [3.094, 3.301, 9.16], [3.081, 6.008, 9.35], [6.16, 2.929, 9.35], [2.564, 1.748, 10.848], [5.642, 4.826, 10.848], [0.217, 1.17, 11.435], [3.296, 4.249, 11.435], [4.117, 0.355, 12.088], [1.038, 3.434, 12.088], [1.756, 5.771, 12.652], [4.835, 2.692, 12.652], [2.538, 1.912, 13.39], [5.616, 4.99, 13.39], [0.226, 1.144, 14.043], [3.305, 4.222, 14.043], [4.074, 0.376, 14.707], [0.995, 3.454, 14.707], [4.847, 2.682, 15.368], [1.769, 5.76, 15.368], [2.543, 1.906, 16.026], [5.622, 4.985, 16.026], [3.312, 4.215, 16.681], [0.234, 1.137, 16.681], [4.086, 0.363, 17.34], [1.008, 3.441, 17.34], [1.781, 5.745, 18.001], [4.859, 2.666, 18.001], [2.548, 1.897, 18.662], [5.627, 4.976, 18.662]]}, "structure_relaxed_in_r2scan": {"lattice_angstrom": [[6.157, 0.0, 0.0], [0.0, 6.157, 0.0], [1.375, -1.365, 36.019]], "species": ["Mo", "Mo", "Si", "Si", "Si", "Si", "Mo", "Mo", "Si", "Si", "Si", "Si", "Si", "Si", "C", "C", "C", "C", "Si", "Si", "Si", "Si", "C", "C", "C", "C", "Si", "Si", "Si", "Si", "C", "C", "C", "C", "Si", "Si", "Si", "Si", "C", "C", "C", "C", "Si", "Si", "Si", "Si", "C", "C", "C", "C", "Si", "Si", "Si", "Si", "C", "C", "C", "C", "Si", "Si", "Si", "Si", "C", "C", "C", "C", "Si", "Si", "Si", "Si", "C", "C", "C", "C", "Si", "Si", "Si", "Si", "C", "C", "C", "C", "Si", "Si", "Si", "Si", "C", "C", "C", "C", "Si", "Si", "Si", "Si", "Si", "Si", "Mo", "Mo", "Si", "Si", "Si", "Si", "Mo", "Mo", "Si", "Si", "Si", "Si", "Mo", "Mo", "Si", "Si", "Si", "Si", "Mo", "Mo", "Si", "Si", "Si", "Si"], "cartesian_positions_angstrom": [[4.983, 2.523, -16.64], [1.905, 5.602, -16.64], [5.769, 4.813, -15.896], [2.69, 1.734, -15.897], [0.34, 1.017, -15.346], [3.419, 4.096, -15.346], [4.228, 0.191, -14.734], [1.149, 3.27, -14.734], [4.826, 2.487, -14.139], [1.748, 5.565, -14.139], [6.029, 6.171, -12.655], [2.951, 3.092, -12.655], [3.293, 0.042, -12.46], [0.214, 3.121, -12.46], [3.092, 4.615, -11.462], [0.014, 1.537, -11.462], [6.149, 4.66, -11.444], [3.07, 1.581, -11.444], [1.548, 4.647, -10.361], [4.627, 1.568, -10.362], [4.622, 4.613, -10.352], [1.543, 1.534, -10.351], [4.616, 0.013, -9.272], [1.537, 3.091, -9.272], [4.626, 3.087, -9.257], [1.547, 6.165, -9.255], [3.078, 3.084, -8.176], [6.156, 0.006, -8.176], [3.085, 0.008, -8.171], [0.006, 3.086, -8.172], [3.08, 4.622, -7.083], [0.003, 1.544, -7.082], [3.079, 1.546, -7.081], [0.001, 4.624, -7.081], [4.619, 1.544, -5.992], [1.541, 4.623, -5.992], [4.619, 4.621, -5.992], [1.541, 1.542, -5.991], [1.54, 0.003, -4.899], [1.539, 3.082, -4.901], [4.618, 0.003, -4.901], [4.618, 3.082, -4.9], [3.079, 3.079, -3.81], [3.079, 0.0, -3.81], [6.157, 3.079, -3.81], [6.157, 0.0, -3.81], [3.079, 4.618, -2.721], [3.079, 1.539, -2.721], [6.157, 4.618, -2.721], [6.157, 1.539, -2.721], [4.618, 1.539, -1.633], [4.618, 4.618, -1.633], [1.539, 1.539, -1.633], [1.539, 4.618, -1.633], [4.618, 3.079, -0.544], [4.618, 0.0, -0.544], [1.539, 3.079, -0.544], [1.539, 0.0, -0.544], [0.0, 0.0, 0.544], [0.0, 3.079, 0.544], [3.079, 0.0, 0.544], [3.079, 3.079, 0.544], [0.0, 1.539, 1.633], [0.0, 4.618, 1.633], [3.079, 1.539, 1.633], [3.079, 4.618, 1.633], [1.539, 4.618, 2.721], [1.539, 1.539, 2.721], [4.618, 4.618, 2.721], [4.618, 1.539, 2.721], [1.539, 0.0, 3.81], [1.539, 3.079, 3.81], [4.618, 0.0, 3.81], [4.618, 3.079, 3.81], [3.082, 3.083, 4.9], [3.079, -0.004, 4.903], [6.158, 3.074, 4.903], [6.16, 0.004, 4.9], [6.162, 4.622, 5.982], [3.083, 1.544, 5.982], [0.008, 1.535, 6.001], [3.087, 4.613, 6.001], [1.53, 4.621, 7.078], [4.608, 1.541, 7.079], [1.565, 1.545, 7.088], [4.644, 4.624, 7.088], [1.577, 6.146, 8.172], [4.656, 3.068, 8.171], [1.533, 3.089, 8.187], [4.612, 0.01, 8.188], [0.039, 0.214, 9.186], [3.117, 3.292, 9.186], [3.09, 6.028, 9.38], [6.168, 2.949, 9.38], [2.49, 1.744, 10.865], [5.569, 4.823, 10.865], [0.195, 1.145, 11.46], [3.274, 4.223, 11.46], [4.1, 0.336, 12.072], [1.022, 3.415, 12.072], [1.74, 5.764, 12.625], [4.818, 2.686, 12.625], [2.53, 1.901, 13.365], [5.608, 4.979, 13.365], [0.219, 1.127, 14.064], [3.298, 4.206, 14.064], [4.051, 0.379, 14.714], [0.973, 3.457, 14.714], [4.828, 2.679, 15.388], [1.75, 5.757, 15.388], [2.528, 1.905, 16.041], [5.606, 4.984, 16.041], [3.284, 4.229, 16.702], [0.205, 1.15, 16.702], [4.057, 0.373, 17.355], [0.978, 3.452, 17.355], [1.758, 5.754, 18.03], [4.837, 2.676, 18.03], [2.507, 1.923, 18.681], [5.586, 5.002, 18.681]]}}], "notes_on_the_results": {"notes": ["the search could add or remove atoms at the chemical potentials given, as if from a reservoir, and the interface energy includes what that gained; had the two crystals been their only source, with pure elements left over, the same cells would give 2.62 J/m², or less if those elements reacted in turn"]}, "run_times": ["structure search with the learned potential PET-MAD, 3 runs (120 to 155 atoms): 626 to 849 s each on 16 vCPUs (AMD EPYC, Intel Xeon).", "r²SCAN relaxation in our DFT code, 2 runs (120 to 124 atoms): 67 to 258 s each on 16 vCPUs (AMD EPYC, Intel Xeon).", "r²SCAN single point in our DFT code (124 atoms): 136 s on 16 vCPUs (AMD EPYC).", "r²SCAN single point in our DFT code (120 atoms): 55 s on 16 vCPUs (AMD EPYC)."]}